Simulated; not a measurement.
{"formula": "BaAtF", "space_group": "P4/nmm", "property": "electric field gradients and quadrupole couplings", "method": {"name": "r²SCAN+rVV10", "program": "dft", "known_error": "In our tests on 74 crystals, 83 quadrupole couplings of various elements lay typically 10% from the measured ones, and within 25% four times in five, though small ones can be far off."}, "notes": ["The gradients are for atoms at rest. Vzz is the tensor's principal value of largest size. A coupling is the size of eQVzz/h, for the isotope's tabulated quadrupole moment Q (Stone, IAEA, INDC(NDS)-0833, 2021).", "Spin–orbit coupling is left out, which can move the gradients at and beside At. In our tests it moved some heavy elements' by next to nothing, and Bi's in Bi₂Se₃ by over half.", "We haven't compared a gradient at At with measurement, so the known error doesn't cover it.", "The remaining notes are on the crystal's structure and ground state.", "Nearly all the compounds of At from which the hull is built are copies of like elements' compounds, so a missing competing phase is likelier than usual.", "Spin–orbit coupling, left out unless a result names it, is strong in At. In our r²SCAN tests it raised four astatides' formation energies by 0.2 eV per At atom, lowered KAtF₄'s by as much, and narrowed the astatides' gaps by up to 0.9 eV.", "The gap in r²SCAN+rVV10 is typically 20 to 30% too narrow, by our tests.", "With spin–orbit coupling a gap in r²SCAN+rVV10 is usually too narrow, so it needn't be nearer the real one than the gap without."], "structure": {"origin_choice": 2, "cell": {"a": 4.683, "c": 8.255}, "sites": [["Ba", "2c", 0.25, 0.25, 0.159], ["At", "2c", 0.25, 0.25, 0.6537], ["F", "2a", 0.75, 0.25, 0]], "relaxed_in": "r²SCAN+rVV10", "starting_structure": "a guess, made by putting other elements into another crystal's structure, with its cell estimated from like compounds, by learned potentials and a fit to DFT's volumes"}, "values": {"sites": {"Ba": {"Vzz_1e21_V_per_m2": 7.79, "asymmetry": 0.0, "Vzz_axis": "along c", "isotope": "137Ba", "quadrupole_coupling_size_MHz": 44.4, "highest_NQR_line_MHz": 22.2}, "At": {"Vzz_1e21_V_per_m2": 0.049, "asymmetry": 0.0}, "F": {"Vzz_1e21_V_per_m2": -1.04, "asymmetry": 0.0}}}, "ground_state": {"method": "r²SCAN+rVV10", "program": "dft", "energy_above_hull_meV_per_atom": 0, "magnetic_order": "none"}, "run_times": {"this_property": ["r²SCAN+rVV10 single point with electric field gradients (6 atoms, 192 k-points): 20 s on 4 vCPUs (Intel Xeon)."]}}